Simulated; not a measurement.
{"formula": "MgB12C2", "space_group": "Imma", "property": "point defect", "of": {"defect": "interstitial H"}, "method": {"name": "DD-RSH-CAM supercell at one k-point, with the atoms held where r²SCAN left them after a search in PBEsol, and corrected for its size", "program": "VASP 6.6.1, with our DFT code for the band gap and the permittivities, and pydefect 0.10.1 for the correction", "known_error": "Hydrogen's levels were 0.13 eV from measured ones on average in eight semiconductors."}, "notes": ["Charges from +1 to −1 were calculated, in a supercell of 120 atoms whose images lie 9.7 Å apart. There, at one mean-value k-point, away from Γ, VASP relaxed twelve defect structures with PBEsol, and then, with r²SCAN, the best at each charge that the defect held. A relaxation stops, often at its first step in the second functional, once it is predicted to gain under 4 meV more in the first or 8 meV in the second, and that gain is counted. One that runs out of steps may have up to 50 meV left. The size correction (after Kumagai and Oba) uses a static permittivity of 10.1 to 14.4 by axis.", "Only its likeliest places were calculated, so a lower one may have been missed. Only the nearest neighbours are listed, so longer bonds may be left out.", "The remaining notes are on the crystal's structure and ground state.", "The gap in r²SCAN is typically 20 to 30% too narrow, by our tests."], "caution": "Some of these results are doubtful; see the notes after them.", "structure": {"cell": {"a": 5.603, "b": 9.802, "c": 7.916}, "sites": [["Mg", "4e", 0, 0.25, 0.1379], ["B", "8h", 0, 0.0936, 0.6814], ["B", "8h", 0, 0.1671, 0.4794], ["B", "16j", 0.1615, 0.0641, 0.3396], ["B", "16j", 0.2396, 0.085, 0.948], ["C", "8h", 0, 0.1619, 0.871]], "relaxed_in": "r²SCAN", "starting_structure": "a calculated one from the Materials Project"}, "values": {"host_band_gap_eV": 3.07, "stable_charges": null, "transition_levels": [{"charges": "+1/-1", "above_valence_band_eV": null, "below_conduction_band_eV": null}]}, "ground_state": {"method": "r²SCAN", "program": "our DFT code", "energy_above_hull_meV_per_atom": 0, "magnetic_order": "none"}, "notes_on_the_results": {"notes": ["VASP then ran DD-RSH-CAM on two of the defect's structures and on the perfect cell, with the atoms held. Those are the states that were stable in r²SCAN or might become so, and the hybrid hasn't tested any other charge. The valence-band top is the perfect cell's highest level, moved by r²SCAN's step from its k-point to the true top, and the gap of 3.1 eV is DD-RSH-CAM's by our DFT code. DD-RSH-CAM's share of exact exchange falls from 100% at short range to 14% at long range, which is the inverse of the crystal's electronic permittivity, and is half way between at 0.3 Å.", "As the Fermi level rises through the gap, the defect's charge seems to go from +1 to −1. (+1/−1) isn't settled: at a charge of 0, not every starting structure settled in the search for a distortion that traps its electron. Whatever that state's energy, the charges +1 and −1 cross 2.84 eV above the valence-band top and 0.23 eV below the conduction-band bottom, so the donor level is at least that deep. The charge of −1 may not be stable at all, since the state at a charge of 0 may lie lower.", "Counting from the valence-band top, the study from r²SCAN's energies, in HSE06's gap of 2.9 eV, has (+1/−1) unsettled at 2.82 eV.", "At a charge of +1, it has 1 C at 1.16 Å and 1 B at 1.34 Å. At a charge of −1, it has 1 B at 1.27 Å.", "Not every starting structure settled in the search for a distortion that traps an electron at a charge of +1, so a lower state at a charge of 0 may have been missed."]}, "run_times": {"this_property": ["Our DFT code, r²SCAN DFPT permittivity and Born charges with their ground state (30 atoms, 75 k-points, further k-points of its own for the field's response): 19 s on 16 vCPUs (AMD EPYC).", "Our DFT code, RPA@r²SCAN dielectric matrix at one q-point with its ground state (30 atoms, 3 k-points, 907 empty bands, 150 eV screening cutoff): 10 s on 16 vCPUs (AMD EPYC).", "Our DFT code, DD-RSH-CAM single point (30 atoms, 45 k-points): 28 s on 16 vCPUs (Intel Xeon 6975P-C).", "Our DFT code, DD-RSH-CAM's screened stand-in single point with band energies (30 atoms, 45 k-points, bands at 8 k-points): 2.3 min on 16 vCPUs (Intel Xeon).", "Our DFT code, r²SCAN single point (30 atoms, 45 k-points): 6 s on 4 vCPUs (AMD EPYC).", "Our DFT code, HSE06 single point with band energies (30 atoms, 45 k-points, bands at 8 k-points): 70 s on 16 vCPUs (AMD EPYC).", "Our DFT code, r²SCAN single point with band energies (30 atoms, 75 k-points, bands at 4 k-points): 7 s on 4 vCPUs (AMD EPYC).", "Our DFT code, r²SCAN DFPT Γ-point phonons, permittivity and Born charges with their ground state (30 atoms, 75 k-points, further k-points of its own for the field's response): 52 s on 16 vCPUs (AMD EPYC).", "pydefect, finite-size charge corrections, 18 runs: 2 to 4 s each on 4 vCPUs, summing to 55 s.", "Its runs, timed or not, include those on the perfect crystal, and the semilocal search for the defect's structures."]}}